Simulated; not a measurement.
{"formula": "Pd", "space_group": "Fm-3m", "property": "relaxed structure and ground state", "method": {"name": "RPBE", "program": "dft", "in_general": "The crystal is relaxed with density functional theory in a plane-wave PAW code, using RPBE, a GGA functional, with spin. DFT starts from a learned potential's guess (PET-MAD or PET-OMat) where that lies near the starting structure, and from the starting structure too where the guess goes far. A few collinear magnetic orders are tried wherever a moment survives, and the relaxation keeps the starting symmetry unless such an order lowers it. All this is at 0 K, for perfectly ordered crystals, without zero-point energy, spin–orbit coupling, a Hubbard U or long-range dispersion forces."}, "caution": "Some of these results are doubtful; see the notes after them.", "structure": {"cell": {"a": 3.982}, "sites": [["Pd", "4a", 0, 0, 0]], "relaxed_in": "RPBE", "starting_structure": "a measured one from the Crystallography Open Database", "before_relaxation": {"space_group": "Fm-3m", "cell": {"a": 3.893}, "sites": [["Pd", "4a", 0, 0, 0]]}}, "values": {"volume_Å3_per_atom": 15.79, "density_g_per_cm3": 11.19, "formation_energy_eV_per_atom": 0.0, "band_gap_eV": 0.0, "magnetic_order": "ferromagnetic", "net_spin_moment_μB_per_formula_unit": 0.3, "largest_atomic_spin_moment_μB": 0.31}, "measured": ["Measured at an unlisted temperature: a = 3.890 Å (Wyckoff, Crystal Structures, volume 1, 1963; COD 9008478). The relaxed volume is 7.3% larger.", "The calculation began from the structure of COD 9009820 (Ellner, Journal of the Less Common Metals, 1981, doi:10.1016/0022-5088(81)90140-5)."], "notes_on_the_results": {"notes": ["Relaxed Pd: space group Fm-3m, 1 atom in the primitive cell, 15.79 Å³ per atom, 11.19 g/cm³", "Neighbours: Pd has 12 Pd at 2.82 Å [cuboctahedron].", "Formation energy: 0.000 eV per atom, from fcc Pd (space group Fm-3m, ferromagnetic in RPBE, unlike the real metal).", "Magnetism: undecided, since the lowest states are too close to rank with confidence. The results here are for one of them, which is ferromagnetic, with a net moment of 0.30 μB per formula unit (μ₀M = 0.218 T). The moments within atomic spheres, whose radii are about 0.4 of each atom's shortest bond and so grow with it, are Pd 0.31 μB. DFT often gives a metal weak moments that the real one lacks, so these may not be real.", "This is the lowest state found from four collinear starts. On the structure relaxed from parallel spins, rougher runs with fewer k-points give the states these energies in meV per Pd: parallel, 0; no moments, +1.5. With each relaxed and with the full k-points, the best other state lies 2.1 meV per Pd higher.", "Band gap (RPBE): none, so it is a metal. The density of states at the Fermi level, averaged over about 0.1 eV, is 2.21 per eV per atom. Its spin polarisation is 38%, in favour of the minority spin."]}, "run_times": {"this_calculation": ["RPBE single point, 11 runs: from 1 s (1 atom, 8×8×8 k-mesh, spin-polarised) to 6 s (2 atoms, 1,728 k-points, spin-polarised, light settings) on 4 vCPUs (AMD EPYC), summing to 28 s.", "RPBE relaxation, 5 runs (1 atom): from 4 s (18×18×18 k-mesh, 6 steps) to 11 s (24×24×24 k-mesh, spin-polarised, 4 steps) on 4 vCPUs (AMD EPYC), summing to 29 s.", "RPBE single point with band energies (1 atom, 24×24×24 k-mesh, bands at 376 k-points, spin-polarised): 5 s on 4 vCPUs (AMD EPYC).", "Together these used 4.1 vCPU-minutes."]}}